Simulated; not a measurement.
{"formula": "RaY2F8", "space_group": "C2/m", "property": "relaxed structure and formation energy", "method": {"name": "r²SCAN", "program": "dft", "known_error": "On oxides and halides in our tests, it missed measured formation enthalpies by 0.07 eV per atom and volumes by 1% on average."}, "notes": ["A learned potential took the relaxation's first steps, and DFT finished it. No distortion of lower symmetry was looked for, except any that an order of spins or orbitals brings, so the crystal may be unstable against one.", "The values with spin–orbit coupling rest on a further run, with no atom moved. All the others leave it out.", "The hull is built from a list of measured and predicted phases of these elements, in the same method. Most of those were relaxed by a learned potential and then loosely by DFT, which in a few left the potential's cell as it was.", "In our tests the cohesive energies of 22 transition metals missed by 0.4 eV per atom on average, and a compound carries its elements' errors in proportion.", "A label such as F1 counts that element's sites, in the structure's order.", "The formation energy is relative to bcc Ra, hcp Y (ferromagnetic in r²SCAN, unlike the real metal; the moments lower that metal by about 40 meV per Y atom) and F₂ molecules.", "Our list of phases has no other structure of this formula, so none was compared.", "Nearly all the compounds of Ra from which the hull is built are copies of like elements' compounds, so a missing competing phase is likelier than usual.", "Radium has no stable isotope, so this crystal is radioactive.", "The gap of a halide in r²SCAN is typically 25 to 35% too narrow, by our tests."], "values": {"formation_energy_eV_per_atom": -4.411, "energy_above_hull_meV_per_atom": 0, "cohesive_energy_eV_per_atom": 5.93, "band_gap_eV": 7.91, "gap_is_direct": false, "least_direct_gap_eV": 8.02, "density_g_per_cm3": 5.81, "volume_Å3_per_atom": 14.44, "magnetic_order": "none", "formation_energy_with_spin_orbit_eV_per_atom": -4.409, "band_gap_with_spin_orbit_eV": 7.91, "least_direct_gap_with_spin_orbit_eV": 8.02, "dimensions_of_bonding": 3, "is_polar": false, "nearest_neighbours_Å": {"Y–F": 2.25, "Ra–F": 2.81}, "neighbours": {"Ra": "12 F (4 at 2.81, 4 at 2.90 and 4 at 2.97 Å) [RaF₁₂ cuboctahedron]", "Y": "8 F at 2.25 to 2.34 Å", "F1": "2 Y at 2.25 Å (147° apart) and 1 Ra at 2.81 Å", "F2": "2 Y at 2.26 Å (111° apart) and 1 Ra at 2.81 Å", "F3": "2 Y at 2.28 and 2.34 Å (113° apart) and 2 Ra at 2.90 and 2.97 Å"}, "shortest_distances_of_other_pairs_Å": {"Y–Y": 3.73}, "lowest_mixture_of_other_formulas": [{"formula": "Ra4Y3F17", "space_group": "P1", "share_of_atoms": 0.545, "formation_energy_eV_per_atom": -4.315, "structure_is_by_analogy": true}, {"formula": "YF3", "space_group": "Pnma", "share_of_atoms": 0.455, "formation_energy_eV_per_atom": -4.486, "structure_is_from": "the Materials Project"}], "energy_above_that_mixture_meV_per_atom": -18}, "structure": {"cell": {"a": 7.016, "b": 10.639, "c": 4.308, "beta": 98.88}, "sites": [["Ra", "2a", 0, 0, 0], ["Y", "4h", 0, 0.3248, 0.5], ["F", "4g", 0, 0.2641, 0], ["F", "4i", 0.3967, 0, 0.2294], ["F", "8j", 0.1869, 0.1422, 0.5582]], "relaxed_in": "r²SCAN", "before_relaxation": {"source": "a guess, made by putting other elements into another crystal's structure, with its cell estimated from like compounds, by learned potentials and a fit to DFT's volumes", "space_group": "C2/m", "cell": {"a": 7.064, "b": 10.711, "c": 4.328, "beta": 99.55}, "sites": [["Ra", "2a", 0, 0, 0], ["Y", "4h", 0, 0.3254, 0.5], ["F", "4g", 0, 0.2669, 0], ["F", "4i", 0.3968, 0, 0.2322], ["F", "8j", 0.1885, 0.1432, 0.5609]]}}, "notes_on_the_results": {"notes": ["Through its 12 F, Ra shares faces with 2 Ra and 4 Y, edges with 4 Y, and corners with 4 Y. Through its 8 F, Y shares faces with 2 Ra, edges with 2 Ra and 3 Y, and corners with 2 Ra and 2 Y.", "The relaxed crystal is itself among the listed phases, one built by analogy with a form of BaY₂F₈.", "No moments survive from a start with parallel spins.", "The band gap is indirect, from the zone-boundary point k = (0, 1, 0.5) to Γ. The least direct gap lies at Γ. Here k is in the reciprocal axes of the conventional cell."]}, "run_times": {"relaxation_and_ground_state": ["The learned potential PET-MAD, first guess at the structure, which DFT may not use (11 atoms): 13 s on 4 vCPUs (AMD EPYC).", "r²SCAN single point, 3 runs (11 atoms): from 8 s (36 k-points) to 57 s (72 k-points, spin-polarised) on 4 vCPUs (Intel Xeon), summing to 94 s.", "r²SCAN relaxation (11 atoms, 72 k-points, 9 steps): 2.2 min on 4 vCPUs (Intel Xeon).", "r²SCAN single point with band energies (11 atoms, 72 k-points, bands at 129 k-points): 8 s on 16 vCPUs (Intel Xeon).", "r²SCAN single point with band energies, 2 runs (11 atoms, 72 k-points): 13 s (bands at 19 k-points) and 13 s (bands at 15 k-points) on 4 vCPUs (Intel Xeon).", "r²SCAN+SOC single point with band energies (11 atoms, 36 k-points, bands at 11 k-points): 13 s on 16 vCPUs (AMD EPYC).", "Together these used 23 vCPU-minutes."]}}